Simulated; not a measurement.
{"reaction": "TiF4 + SiH4 → TiHF3 + SiH3F", "what": "Exchange of F in titanium tetrafluoride with SiH4, giving the hydride and SiH3–F, in the gas", "about": "Each species is calculated as one uncharged molecule in vacuum, in its lowest form found, whatever its form in a real solid, liquid or vapour. Molecules are chosen to fill series, and some have never been made.", "series": ["Exchange of F in MF4 with SiH4, giving the hydride and SiH3–F, in the gas", "Exchange of X in TiX4 with SiH4, giving the hydride and SiH3–X, in the gas", "Exchange of F in TiF4 with a co-reactant, in the gas"], "method": {"program": "The DFT code, in Gaussian basis sets, with all electrons and scalar relativity (X2C).", "structures": "Shapes, conformers and spins were searched with the learned potential OrbMol-v2. The lowest few of each spin were then relaxed in PBE0-D3(BJ), which also gave the harmonic vibrations. That used x2c-TZVPPall on C and H, and the energies' basis on other atoms.", "energies": "Single points on those structures, each with a search for lower electronic states, in x2c-TZVPPall (quadruple zeta from K on) with added diffuse functions, and with no counterpoise correction. Open shells are unrestricted, and so is a singlet where that lowers it. Each species has the spin that is lowest in ωB97M-V, which is the main method. ωB97M(2) is a double hybrid.", "CCSD(T)": "On restricted Hartree–Fock orbitals, in x2c-TZVPPall, plus MP2's change on going to x2c-QZVPPall with added diffuse functions. Hf to Hg instead have cc-pwCVTZ-PP and cc-pwCVQZ-PP, with core potentials. The valence is correlated, with any shells just under it, and the rest is frozen. It isn't extrapolated to a complete basis.", "thermal_terms": "An ideal gas at 1 bar, of rigid rotors with PBE0-D3(BJ)'s unscaled harmonic vibrations. The entropy of modes under about 100 cm⁻¹ is damped by Grimme's formula. Only one conformer counts, so entropies and free energies of floppy molecules are rough. All the methods share these terms, and the spin–orbit shift.", "charges_and_bond_orders": "Intrinsic charges and spin populations come from the DFT code's own form of intrinsic atomic orbitals, and bond orders are Wiberg–Mayer indices in similar orbitals.", "spin_orbit_coupling": "Only degenerate radicals' first-order lowering is counted, from their PBE0 orbitals, or for a free atom from the DFT code's built-in PBE atom."}, "check_against_measurements": "This reaction counts as unchecked, as the check had too few cases like it. On 30 measured exchange enthalpies (nearly all the mean, per ligand, of replacing all of a centre's halides, methyls or hydrides with HF or water), ωB97M-V is off by a mean of 5 kJ/mol (11%), and passes the marks that were set beforehand.", "check_of_the_search": "Of 139 random reactions that were searched again, with 2.5 times the effort and other random starts, 0 of 263 species and 2 of 32 saddles came out over 4 kJ/mol lower. The largest fall in a barrier was 41 kJ/mol (13%). The reaction enthalpies moved by a mean of 0.1 kJ/mol (0.04%). That leaves out 1 whose repeat hadn't ended.", "products_less_reactants": {"enthalpy_at_298_K_kJ_per_mol": {"ωB97M-V": 71.0, "PBE0-D3(BJ)": 82.8, "r²SCAN-D4": 91.7, "ωB97M(2)": 81.1, "CCSD(T)": 71.5}, "agreement": "The 5 values agree on its sign. They span 21 kJ/mol, or 29% of ωB97M-V's.", "its_parts_kJ_per_mol": {"ωB97M-V electronic energy": 72.1, "spin–orbit shift": 0.0, "PBE0-D3(BJ) zero-point energy": 0.4, "heating to 298 K": -1.6}, "PBE0-D3(BJ)_entropy_at_298_K_J_per_mol_K": 27, "ωB97M-V_Gibbs_energy_at_1_bar_kJ_per_mol": {"298 K": 63, "500 K": 58, "700 K": 53}, "D3(BJ)_dispersion's_part_of_PBE0's_value_kJ_per_mol": 0.2}, "barrier": {"path": "One step, in the reactant's spin, in which one molecule of silane passes a hydrogen to the centre and takes the ligand, through a four-membered ring. No other mechanism was searched, and one may be faster.", "search": "It's the lowest found in 16 tries with the learned potential OrbMol-v2, refined in PBE0-D3(BJ). It was followed downhill to both sides in PBE0-D3(BJ) too.", "check_against_measurements": "This kind of step is unchecked, as the check had no such case. A check on 9 measured activation energies (of β-hydride elimination from alkyls of B, Al and Ga, and of the decay of SiH4, Si2H6 and GeH4) missed its marks, as only 5 gave a saddle in PBE0. With ωB97M-V added for such saddles, 9 of the same cases give one, and ωB97M-V is off by a mean of 10 kJ/mol (6.3%), and most on Si2H6, whose saddle lies under its products. Its changes between like molecules are 83% off, and too few are clear for a verdict.", "from_the_separate_reactants_to_the_saddle_without_tunnelling": {"enthalpy_at_298_K_kJ_per_mol": {"ωB97M-V": 106.8, "PBE0-D3(BJ)": 103.6, "r²SCAN-D4": 101.6, "ωB97M(2)": 110.3, "CCSD(T)": 104.9}, "agreement": "The 5 values agree on its sign. They span 9 kJ/mol, or 8% of ωB97M-V's.", "its_parts_kJ_per_mol": {"ωB97M-V electronic energy": 103.1, "spin–orbit shift": 0.0, "PBE0-D3(BJ) zero-point energy": 7.1, "heating to 298 K": -3.5}, "PBE0-D3(BJ)_entropy_at_298_K_J_per_mol_K": -124, "ωB97M-V_Gibbs_energy_at_1_bar_kJ_per_mol": {"298 K": 144, "500 K": 170, "700 K": 197}, "D3(BJ)_dispersion's_part_of_PBE0's_value_kJ_per_mol": -8.7}, "saddle_in_PBE0-D3(BJ)": {"imaginary_wavenumber_cm⁻¹": 289, "breaking": [{"bond": "Si–H", "length_Å": 1.695, "order": 0.46}, {"bond": "Ti–F", "length_Å": 1.987, "order": 0.38}], "forming": [{"bond": "Ti–H", "length_Å": 1.808, "order": 0.4}, {"bond": "F–Si", "length_Å": 1.839, "order": 0.33}], "moving_hydrogen's_intrinsic_charge_e": -0.23, "centre's_intrinsic_charge_e": 1.7, "atoms_Å": "Ti 0.000 0.000 0.000; F 0.990 -1.109 -1.318; F 1.431 0.381 0.909; F -1.272 0.173 1.187; F -0.452 1.166 -1.208; Si 0.090 -2.708 -1.186; H -0.594 -1.707 -0.001; H -0.921 -2.483 -2.238; H -0.429 -3.749 -0.245; H 1.343 -3.333 -1.682"}}, "rates": {"method": "Transition-state theory for this one path, with no tunnelling or recrossing, for a free precursor molecule in 100 Pa of the co-reactant. It's capped where the step or its reverse would outrun the collisions of hard spheres 5 Å across. It's the forward rate alone, in the high-pressure limit, so a small molecule at a reactor's pressure can be far slower, and a surface far faster. The rates aren't checked against measurements, and an error of 10 kJ/mol changes one 8-fold at 300 °C. The methods share their entropies, whose error can be tenfold too, and isn't in the spread.", "200 °C": {"log10_of_the_rate_per_s": {"ωB97M-V": -8.4, "PBE0-D3(BJ)": -8.1, "r²SCAN-D4": -7.8, "ωB97M(2)": -8.8, "CCSD(T)": -8.2}, "spread_across_methods_in_powers_of_ten": 1.0, "in_ωB97M-V": {"set_by": "the saddle", "ΔH_kJ_per_mol": 107, "log10_of_the_prefactor_of_exp(−ΔH/RT)_per_s": 3.4}}, "300 °C": {"log10_of_the_rate_per_s": {"ωB97M-V": -6.3, "PBE0-D3(BJ)": -6.0, "r²SCAN-D4": -5.8, "ωB97M(2)": -6.6, "CCSD(T)": -6.1}, "spread_across_methods_in_powers_of_ten": 0.8, "in_ωB97M-V": {"set_by": "the saddle", "ΔH_kJ_per_mol": 108, "log10_of_the_prefactor_of_exp(−ΔH/RT)_per_s": 3.5}}, "400 °C": {"log10_of_the_rate_per_s": {"ωB97M-V": -4.8, "PBE0-D3(BJ)": -4.6, "r²SCAN-D4": -4.4, "ωB97M(2)": -5.1, "CCSD(T)": -4.7}, "spread_across_methods_in_powers_of_ten": 0.7, "in_ωB97M-V": {"set_by": "the saddle", "ΔH_kJ_per_mol": 108, "log10_of_the_prefactor_of_exp(−ΔH/RT)_per_s": 3.6}}}, "species": [{"species": "TiF4", "name": "titanium tetrafluoride", "formula": "F4Ti", "spin": "singlet", "starts_relaxed": {"by the learned potential": 16, "by DFT, until clearly higher": 3}, "in_PBE0-D3(BJ)": {"bonds_to_the_centre": [{"ligand": "F", "count": 4, "distances_Å": {"Ti–F": 1.741}, "bond_order": 0.9, "relaxed_force_constant_N_per_m": 475, "ligand's_intrinsic_charge_e": -0.45}], "angles_degrees": {"F–Ti–F": [109]}, "centre's_charge_e": {"intrinsic": 1.79, "Bader": 2.48}, "dipole_moment_D": 0.0, "highest_filled_level_eV": -12.5, "orbital_gap_eV": 9.49, "zero_point_energy_kJ_per_mol": 25.0, "entropy_at_298_K_J_per_mol_K": 307, "strongest_harmonic_infrared_bands_[cm⁻¹,km/mol]": [[219, 54], [805, 778]], "atoms_Å": "Ti 0.000 0.000 0.000; F 1.258 -0.965 -0.717; F 0.548 1.645 0.156; F -0.392 -0.633 1.573; F -1.415 -0.046 -1.013"}}, {"species": "SiH4", "name": "silane", "formula": "H4Si", "smiles": "[SiH4]", "spin": "singlet"}, {"species": "TiHF3", "name": "trifluorohydridotitanium", "formula": "HF3Ti", "spin": "singlet", "starts_relaxed": {"by the learned potential": 16, "by DFT, until clearly higher": 3}, "in_PBE0-D3(BJ)": {"bonds_to_the_centre": [{"ligand": "H", "count": 1, "distances_Å": {"Ti–H": 1.673}, "bond_order": 0.86, "relaxed_force_constant_N_per_m": 194, "ligand's_intrinsic_charge_e": -0.26}, {"ligand": "F", "count": 3, "distances_Å": {"Ti–F": 1.74}, "bond_order": 0.91, "relaxed_force_constant_N_per_m": 469, "ligand's_intrinsic_charge_e": -0.45}], "angles_degrees": {"F–Ti–F": [113], "F–Ti–H": [105]}, "centre's_charge_e": {"intrinsic": 1.61, "Bader": 2.3}, "dipole_moment_D": 0.18, "highest_filled_level_eV": -9.75, "orbital_gap_eV": 6.8, "zero_point_energy_kJ_per_mol": 35.3, "entropy_at_298_K_J_per_mol_K": 299, "strongest_harmonic_infrared_bands_[cm⁻¹,km/mol]": [[198, 38], [550, 26], [729, 51], [821, 568], [1843, 179]], "atoms_Å": "Ti 0.000 0.000 0.000; H 1.212 -0.926 -0.686; F 0.652 1.610 0.102; F -0.300 -0.720 1.556; F -1.349 -0.128 -1.093"}}, {"species": "SiH3F", "name": "fluorosilane", "formula": "H3FSi", "spin": "singlet", "starts_relaxed": {"by the learned potential": 16, "by DFT, until clearly higher": 3}, "in_PBE0-D3(BJ)": {"bonds_to_the_centre": [{"ligand": "H", "count": 3, "distances_Å": {"Si–H": 1.481}, "bond_order": 0.93, "relaxed_force_constant_N_per_m": 290, "ligand's_intrinsic_charge_e": -0.15}, {"ligand": "F", "count": 1, "distances_Å": {"Si–F": 1.601}, "bond_order": 0.66, "relaxed_force_constant_N_per_m": 518, "ligand's_intrinsic_charge_e": -0.57}], "angles_degrees": {"F–Si–H": [108], "H–Si–H": [111]}, "centre's_charge_e": {"intrinsic": 1.01, "Bader": 2.88}, "dipole_moment_D": 1.3, "highest_filled_level_eV": -9.79, "orbital_gap_eV": 9.32, "zero_point_energy_kJ_per_mol": 71.4, "entropy_at_298_K_J_per_mol_K": 239, "strongest_harmonic_infrared_bands_[cm⁻¹,km/mol]": [[717, 103], [871, 65], [954, 155], [979, 183], [2250, 287]], "atoms_Å": "Si 0.000 0.000 0.000; H 0.004 1.118 -0.970; H -0.949 0.270 1.104; H 1.362 -0.237 0.529; F -0.480 -1.324 -0.762"}}], "run_times": ["search over shapes, conformers and spins, with the learned potential OrbMol-v2, 4 runs (5 atoms): 10 to 14 s each on 4 vCPUs (AMD EPYC, Intel Xeon).", "PBE0-D3(BJ) relaxations and vibrations, in the DFT code, 4 runs (5 atoms): 10 to 115 s each on 4 vCPUs (AMD EPYC).", "single points in four functionals, with PBE0's charges and bond orders, in the DFT code, 5 runs (5 to 10 atoms): 12 to 63 s each on 4 vCPUs (AMD EPYC).", "CCSD(T) in a triple-zeta basis, and MP2 in a quadruple-zeta one, in the DFT code, 2 runs (5 atoms): 12 to 19 s each on 8 vCPUs (AMD EPYC).", "CCSD(T) in a triple-zeta basis, and MP2 in a quadruple-zeta one, in the DFT code, 2 runs (5 atoms): 4 to 5 s each on 4 vCPUs (AMD EPYC).", "search for the saddle point, with the learned potential OrbMol-v2 (10 atoms): 123 s on 4 vCPUs (AMD EPYC).", "PBE0-D3(BJ) saddle search and vibrations, in the DFT code (10 atoms): 331 s on 4 vCPUs (AMD EPYC).", "CCSD(T) in a triple-zeta basis, and MP2 in a quadruple-zeta one, in the DFT code (10 atoms): 82 s on 16 vCPUs (AMD EPYC)."]}